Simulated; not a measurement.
{"formula": "Cd2Co3O8", "space_group": "P-1", "property": "a calculation that gave no result", "of": {"calculation": "magnetocrystalline anisotropy", "settings": {"functional": "r2SCAN", "self-consistent": false}}, "method": {"name": "magnetocrystalline anisotropy, for the crystal as relaxed in r²SCAN+U (U = 2.3 eV on Co)", "program": "dft"}, "notes": ["The remaining notes are on the crystal's structure and ground state.", "In our tests on oxides, the gap in r²SCAN with a U missed measured ones by 0.5 eV on average, and was about as often too wide as too narrow.", "r²SCAN+U can choose the wrong magnetic order, or give one to a crystal that really has none.", "With a U, an order of the d orbitals can distort a crystal far more than it really does."], "caution": "The crystal's structure or ground state is in some doubt; see the notes after the results.", "structure": {"cell": {"a": 4.875, "b": 5.705, "c": 6.049, "alpha": 62.59, "beta": 72.63, "gamma": 89.78}, "sites": [["Cd", "2i", 0.17, 0.7166, 0.5563], ["Co", "1a", 0, 0, 0], ["Co", "2i", 0.4935, 0.2563, 0.9992], ["O", "2i", 0.1081, 0.6806, 0.1973], ["O", "2i", 0.1123, 0.1238, 0.201], ["O", "2i", 0.407, 0.0914, 0.8053], ["O", "2i", 0.4601, 0.5924, 0.7938]], "relaxed_in": "r²SCAN+U (U = 2.3 eV on Co)", "starting_structure": "a calculated one, made by putting other elements into a structure from the Materials Project or the Crystallography Open Database and relaxing it with the learned potential PET-OMat"}, "ground_state": {"method": "r²SCAN+U", "program": "dft", "energy_above_hull_meV_per_atom": 36, "magnetic_order": "ferrimagnetic", "kind_of_order_is_decided_in_this_method": false}, "notes_on_the_results": {"notes": ["The anisotropy is not settled, since the spins' response to spin–orbit coupling comes out unstable. An unstable response may be the method's fault, or the calculated collinear order may be no minimum.", "The remaining notes are on the crystal's structure and ground state.", "The crystal's relaxation began in space group C2/m with 13 atoms in the primitive cell, and didn't keep that symmetry.", "The magnetic order is undecided, since the lowest states are too close to rank with confidence."]}, "run_times": {"this_calculation": ["r²SCAN single point with force-theorem magnetic anisotropy, stopped by an error, 3 runs (13 atoms, 64 k-points, spin-polarised): 45 s to 1.7 min each on 16 vCPUs (Intel Xeon), summing to 3.8 min."]}}